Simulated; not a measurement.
{"material": "amorphous Ta₀.₈Nd₀.₂O₂.₃ on 4H-SiC", "family": "amorphous insulators on GaN and silicon carbide", "design": {"channel": "4H-SiC", "host": "Ta", "guest": "Nd", "share": 0.2, "nitrogen": 0}, "what": "one cell of amorphous Ta₀.₈Nd₀.₂O₂.₃", "formula": "Nd6Ta24O69", "method": "Quenched from the melt with the learned potential PET-MAD, which also gave the vibrations, and relaxed with its cell in r²SCAN (our DFT code). The gap with vibrations is from one snapshot, so its difference from the gap at rest is noisy. A gap is at Γ. It passes over one filled level for every 20 anions, and up to as many empty ones that are spread over fewer than ten atoms. The optical permittivity is from r²SCAN in VASP.", "check_against_measurements": {"summary": "Barriers for holes were compared with 18 photoemission values from three groups, mostly of simple oxides on GaN. A change of insulator within one group's values was 0.63 eV off, against 1.03 eV for predicting no change, but among the metal oxides alone it was hardly better than predicting no change. Barriers for electrons failed the same check (1.6 eV off, no better than no change), and oxynitrides, the interface's own dipole and the other properties are unchecked.", "properties": {"barrier for holes": {"bar": "missed, with an error in a change of 0.63 eV, where 0.5 was allowed and predicting no change gives 1.03", "least_change_taken_as_resolved": "0.65 eV"}}, "failed": {"barrier for electrons": "an error in a change of 1.63 eV, against a bar of 0.50 and 1.60 for predicting no change"}}, "known_limit": "Against 12 measured cases on GaN and SiC, ten of this method's conduction edges were within about 0.8 eV, as often high as low. MgO's was about 3 eV too low, and that of an oxide of Al and Ti 1.5 eV too high. So a change in the barrier for electrons between insulators was no better than predicting none. Where our DFT code holds a lanthanide's 4f shell in the core, it uses pslibrary's PAW files with an added f projector. That projector was set by agreement with VASP, so a repeat in VASP isn't wholly independent.", "caveats": ["The learned potential treated Nd as La. DFT has Nd with its 4f shell in the core, so the edges leave out any 4f levels.", "By our own rule, a cell is partly crystallised if its cations' strongest Bragg peak is over half a perfect crystal's. Glassy ones have 0.15 to 0.4 of it, and some lie between.", "The hybrid's gaps of these glasses can miss those of real films by about 2 eV either way. Silica's is 9.9 eV against a measured 8.9 (Afanas'ev and Stesmans, 2000), and MgO's barriers on GaN are 2.3 eV for holes and 0.1 for electrons, against a measured 1.2 and 2.8 (Supardan and colleagues, 2019)."], "quench_ps": 14.1, "partly_crystallised": false, "density_g_cm3": 7.019, "optical_permittivity_zz": 3.888, "gap_ev": {"r2scan": 4.129, "hse06": 5.205, "dielectric_dependent_pbe0": 6.042, "dielectric_dependent_pbe0_with_vibrations": 5.718}, "cations": {"Nd": {"anions_around": 7.333, "median_bond_angstrom": 2.509}, "Ta": {"anions_around": 5.625, "median_bond_angstrom": 1.959}}, "largest_force_left_ev_angstrom": 0.043, "structure_from_learned_potential": {"lattice_angstrom": [[11.495, 0.0, 0.0], [0.0, 11.495, 0.0], [0.0, 0.0, 11.495]], "sites_fractional": [["O", 0.0599, 0.4979, 0.3401], ["O", 0.9015, 0.797, 0.5908], ["O", 0.9261, 0.2196, 0.846], ["Nd", 0.5487, 0.2635, 0.2631], ["Nd", 0.7127, 0.7608, 0.5881], ["O", 0.5165, 0.7116, 0.2319], ["Ta", 0.7719, 0.3395, 0.5666], ["Ta", 0.8572, 0.7267, 0.1806], ["O", 0.5903, 0.0789, 0.8196], ["O", 0.8895, 0.4301, 0.2393], ["Ta", 0.3121, 0.9647, 0.1107], ["O", 0.7426, 0.5082, 0.5089], ["O", 0.4771, 0.1447, 0.5707], ["Ta", 0.0465, 0.458, 0.156], ["O", 0.817, 0.4008, 0.7135], ["O", 0.6357, 0.9486, 0.6087], ["O", 0.9721, 0.5745, 0.5368], ["O", 0.4084, 0.5548, 0.0802], ["O", 0.3137, 0.8056, 0.0895], ["O", 0.2722, 0.2063, 0.4364], ["Ta", 0.5693, 0.5906, 0.1401], ["Ta", 0.5698, 0.4887, 0.4545], ["O", 0.2828, 0.1176, 0.2078], ["O", 0.1376, 0.849, 0.6543], ["O", 0.9511, 0.1164, 0.0954], ["O", 0.3558, 0.34, 0.1987], ["O", 0.5243, 0.4949, 0.8643], ["O", 0.9929, 0.613, 0.14], ["Ta", 0.3063, 0.1633, 0.6021], ["O", 0.0798, 0.0746, 0.3057], ["Ta", 0.6946, 0.7941, 0.9031], ["O", 0.3742, 0.0183, 0.9661], ["Nd", 0.3899, 0.7014, 0.9206], ["O", 0.6012, 0.4994, 0.2938], ["Nd", 0.9387, 0.9437, 0.9868], ["Ta", 0.9081, 0.3906, 0.8529], ["Ta", 0.4297, 0.4328, 0.7364], ["O", 0.1056, 0.3022, 0.2082], ["O", 0.1492, 0.9876, 0.0839], ["Ta", 0.6045, 0.0941, 0.6588], ["O", 0.5927, 0.6833, 0.0093], ["O", 0.0709, 0.3726, 0.8056], ["Ta", 0.543, 0.028, 0.9735], ["Ta", 0.7767, 0.4057, 0.1127], ["Ta", 0.442, 0.7548, 0.3861], ["Ta", 0.9073, 0.5108, 0.4059], ["O", 0.1792, 0.6663, 0.9338], ["O", 0.243, 0.0127, 0.5176], ["O", 0.8174, 0.761, 0.0204], ["O", 0.5608, 0.1947, 0.0137], ["O", 0.7467, 0.836, 0.2452], ["O", 0.6582, 0.0894, 0.3], ["O", 0.8536, 0.6485, 0.3357], ["O", 0.2992, 0.513, 0.8012], ["O", 0.4371, 0.4054, 0.415], ["O", 0.1646, 0.1805, 0.6886], ["Ta", 0.6265, 0.9522, 0.234], ["Nd", 0.248, 0.4113, 0.3671], ["O", 0.2837, 0.9095, 0.2921], ["O", 0.5428, 0.3004, 0.7691], ["Ta", 0.1293, 0.5503, 0.8381], ["O", 0.482, 0.9985, 0.1496], ["O", 0.1019, 0.7509, 0.4306], ["O", 0.8977, 0.3418, 0.4708], ["O", 0.9589, 0.5473, 0.8656], ["O", 0.6751, 0.9715, 0.0626], ["O", 0.7424, 0.3673, 0.9372], ["O", 0.1528, 0.4425, 0.0066], ["O", 0.9783, 0.8309, 0.1769], ["O", 0.3764, 0.8239, 0.5218], ["O", 0.7899, 0.9103, 0.8503], ["O", 0.3396, 0.3212, 0.6487], ["O", 0.0605, 0.0259, 0.8493], ["O", 0.1171, 0.6246, 0.6957], ["O", 0.7306, 0.2791, 0.1919], ["O", 0.9314, 0.3889, 0.0338], ["O", 0.3578, 0.7869, 0.7519], ["Ta", 0.0457, 0.7288, 0.5773], ["Ta", 0.5701, 0.3407, 0.9289], ["O", 0.6861, 0.7021, 0.7732], ["O", 0.1541, 0.2038, 0.9856], ["O", 0.7375, 0.1849, 0.6221], ["O", 0.5583, 0.6658, 0.462], ["Ta", 0.3089, 0.4234, 0.0697], ["O", 0.6351, 0.3273, 0.4694], ["Ta", 0.0982, 0.1481, 0.1373], ["Ta", 0.2946, 0.8882, 0.6487], ["O", 0.591, 0.4194, 0.0875], ["Nd", 0.1625, 0.726, 0.2358], ["O", 0.7452, 0.5745, 0.135], ["O", 0.5017, 0.5104, 0.6168], ["O", 0.544, 0.8708, 0.9031], ["O", 0.3439, 0.0342, 0.7096], ["Ta", 0.2278, 0.0549, 0.3561], ["O", 0.3219, 0.652, 0.353], ["O", 0.3927, 0.3433, 0.9541], ["O", 0.207, 0.518, 0.1925], ["Ta", 0.0859, 0.1809, 0.8356], ["O", 0.5282, 0.8972, 0.3544]]}, "structure_after_r2scan": {"lattice_angstrom": [[11.375, 0.16, 0.193], [0.16, 11.738, -0.221], [0.193, -0.221, 11.193]], "sites_fractional": [["O", 0.0537, 0.4867, 0.3628], ["O", 0.9102, 0.8236, 0.576], ["O", 0.9285, 0.2293, 0.8418], ["Nd", 0.5468, 0.2765, 0.2669], ["Nd", 0.7403, 0.7368, 0.5634], ["O", 0.5416, 0.7171, 0.2344], ["Ta", 0.7603, 0.3334, 0.5681], ["Ta", 0.8577, 0.73, 0.1904], ["O", 0.6013, 0.0666, 0.8059], ["O", 0.8826, 0.4392, 0.2476], ["Ta", 0.3113, 0.9625, 0.099], ["O", 0.7301, 0.5062, 0.5131], ["O", 0.4843, 0.1191, 0.5707], ["Ta", 0.045, 0.457, 0.1656], ["O", 0.8153, 0.3998, 0.7126], ["O", 0.6586, 0.9286, 0.5871], ["O", 0.9369, 0.599, 0.553], ["O", 0.4045, 0.5581, 0.0836], ["O", 0.3189, 0.8057, 0.0719], ["O", 0.2827, 0.1992, 0.4351], ["Ta", 0.5719, 0.5926, 0.1335], ["Ta", 0.5586, 0.4937, 0.4568], ["O", 0.2801, 0.1139, 0.2031], ["O", 0.133, 0.853, 0.6515], ["O", 0.9459, 0.1189, 0.1], ["O", 0.3563, 0.3347, 0.1917], ["O", 0.5296, 0.4908, 0.8648], ["O", 0.9959, 0.6124, 0.1584], ["Ta", 0.3124, 0.1564, 0.6051], ["O", 0.0756, 0.0839, 0.3114], ["Ta", 0.7063, 0.7848, 0.8961], ["O", 0.3816, 0.0255, 0.9598], ["Nd", 0.3934, 0.6862, 0.913], ["O", 0.5948, 0.4975, 0.2912], ["Nd", 0.933, 0.943, 0.0012], ["Ta", 0.9116, 0.3983, 0.8501], ["Ta", 0.4301, 0.4266, 0.7443], ["O", 0.1014, 0.3018, 0.2135], ["O", 0.1454, 0.9888, 0.0752], ["Ta", 0.623, 0.0726, 0.6408], ["O", 0.5916, 0.6772, 0.9966], ["O", 0.0747, 0.386, 0.8009], ["Ta", 0.5515, 0.0256, 0.9679], ["Ta", 0.7747, 0.4063, 0.1167], ["Ta", 0.4504, 0.7626, 0.3897], ["Ta", 0.8956, 0.5132, 0.4172], ["O", 0.1752, 0.6612, 0.9515], ["O", 0.2487, 0.01, 0.5171], ["O", 0.8163, 0.7603, 0.0295], ["O", 0.5649, 0.1931, 0.0064], ["O", 0.7496, 0.8496, 0.2579], ["O", 0.6364, 0.1001, 0.3057], ["O", 0.8373, 0.6522, 0.348], ["O", 0.2974, 0.5168, 0.805], ["O", 0.4221, 0.4168, 0.4148], ["O", 0.1579, 0.1824, 0.6806], ["Ta", 0.6233, 0.9606, 0.2379], ["Nd", 0.2361, 0.3851, 0.367], ["O", 0.2696, 0.9098, 0.2776], ["O", 0.5651, 0.3014, 0.7585], ["Ta", 0.1221, 0.5571, 0.8403], ["O", 0.4828, 0.9844, 0.1405], ["O", 0.1023, 0.7336, 0.419], ["O", 0.8895, 0.3463, 0.4704], ["O", 0.9511, 0.555, 0.8747], ["O", 0.6854, 0.9838, 0.0662], ["O", 0.7486, 0.3644, 0.9382], ["O", 0.1532, 0.4413, 0.013], ["O", 0.9814, 0.8282, 0.1792], ["O", 0.3826, 0.8198, 0.5396], ["O", 0.8036, 0.8989, 0.8529], ["O", 0.3491, 0.3068, 0.6612], ["O", 0.0513, 0.0237, 0.8497], ["O", 0.1108, 0.632, 0.6985], ["O", 0.7332, 0.2824, 0.1951], ["O", 0.9345, 0.3938, 0.0368], ["O", 0.3366, 0.8084, 0.7814], ["Ta", 0.0443, 0.7355, 0.5718], ["Ta", 0.5793, 0.3336, 0.924], ["O", 0.7082, 0.6969, 0.7581], ["O", 0.1521, 0.2023, 0.9849], ["O", 0.7453, 0.1758, 0.6002], ["O", 0.5597, 0.6653, 0.4666], ["Ta", 0.3111, 0.4261, 0.0698], ["O", 0.6217, 0.3322, 0.4698], ["Ta", 0.0947, 0.1476, 0.1388], ["Ta", 0.2884, 0.8937, 0.6608], ["O", 0.5914, 0.4188, 0.0861], ["Nd", 0.1731, 0.7219, 0.2169], ["O", 0.7458, 0.5759, 0.1328], ["O", 0.4867, 0.5125, 0.623], ["O", 0.5583, 0.8684, 0.9], ["O", 0.3312, 0.0407, 0.7221], ["Ta", 0.225, 0.0523, 0.3554], ["O", 0.3316, 0.6785, 0.3354], ["O", 0.3962, 0.3462, 0.9411], ["O", 0.2063, 0.5115, 0.2075], ["Ta", 0.0823, 0.1717, 0.8342], ["O", 0.5122, 0.9087, 0.3542]]}, "run_times": ["r²SCAN and HSE06 on the channel's crystal in our DFT code (8 atoms): 8 s on 16 vCPUs (Intel Xeon).", "melt, quench and vibrations of the glass with PET-MAD, 6 runs (99 atoms): 1,035 to 1,217 s each on 4 vCPUs (Intel Xeon).", "r²SCAN relaxation of the glass in our DFT code, 6 runs (99 atoms): 221 to 870 s each on 16 vCPUs (AMD EPYC, Intel Xeon).", "levels of the glass in our DFT code, once with HSE06 and twice with dielectric-dependent PBE0, 6 runs (99 atoms): 238 to 509 s each on 16 vCPUs (AMD EPYC, Intel Xeon).", "melt and quench of the insulator on the channel with PET-MAD, 10 runs (279 atoms): 1,312 to 2,189 s each on 16 vCPUs (AMD EPYC).", "r²SCAN relaxation of the stack in our DFT code, 10 runs (375 atoms): 216 to 638 s each on 16 vCPUs (AMD EPYC, Intel Xeon)."]}